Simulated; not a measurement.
{"formula": "Hf6GeBi2", "space_group": "P-62m", "property": "plasma frequency and Fermi velocity", "method": {"name": "r²SCAN", "program": "The DFT code and BoltzTraP2 26.3.1", "known_error": "In our tests on 28 metals, its plasma frequencies missed the measured ones by 13% in the median and were mostly too high, most of all in the magnets Fe and FeSn, at 1.7 and 2.6 times the measured."}, "notes": ["BoltzTraP2 interpolated the bands from 108 irreducible k-points. The sums over the Fermi surface are at 300 K, without spin–orbit coupling. The plasma frequency is Drude's, unscreened. All electrons are taken to have one mean free path λ, which isn't calculated. Correlations that make electrons heavier are left out."], "values": {"plasma_frequency_eV": 1.89, "rms_fermi_velocity_1e5_m_per_s": 2.95, "resistivity_times_mean_free_path_1e-16_ohm_m2": 44.2, "lowest_plasma_frequency_eV": 1.87, "highest_plasma_frequency_eV": 1.91, "resistivity_times_mean_free_path_along_best_axis_1e-16_ohm_m2": 43.6, "resistivity_times_mean_free_path_along_worst_axis_1e-16_ohm_m2": 45.6}, "structure": {"cell": {"a": 7.583, "c": 3.939}, "sites": [["Hf", "3f", 0.3882, 0, 0], ["Hf", "3g", 0.7608, 0, 0.5], ["Ge", "1a", 0, 0, 0], ["Bi", "2d", "1/3", "2/3", 0.5]], "relaxed_in": "r²SCAN", "starting_structure": "a calculated one from the Open Quantum Materials Database"}, "ground_state": {"method": "r²SCAN", "program": "dft", "energy_above_hull_meV_per_atom": 18, "magnetic_order": "none"}, "notes_on_the_results": {"notes": ["The plasma frequency is 1.87 eV in the ab plane and 1.91 along c, with a root mean square of 1.89. On their own k-mesh, these sums have 0.34 states per eV and atom at the Fermi level.", "The resistivity times λ is 43.6 × 10⁻¹⁶ Ω m² in the ab plane and 45.6 along c, with a harmonic mean of 44.2."]}, "run_times": {"this_property": ["r²SCAN single point with band energies, 2 runs (9 atoms, 270 k-points): 38 s (bands at 49 k-points) and 54 s (bands at 108 k-points) on 4 vCPUs (Intel Xeon).", "r²SCAN single point with band energies (9 atoms, 270 k-points, bands at 320 k-points): 27 s on 16 vCPUs (AMD EPYC).", "BoltzTraP2, band interpolation and Boltzmann transport, 2 runs (9 atoms, 7 bands): 2 s (49 irreducible k-points) and 3 s (108 irreducible k-points) on 4 vCPUs (Intel Xeon).", "Together these used 14 vCPU-minutes."]}}